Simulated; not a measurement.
{"formula": "Sc6AsSe3S2", "space_group": "C2/m", "property": "Bader charges", "method": {"name": "r²SCAN, with Bader's analysis of the density", "program": "our DFT code", "known_error": "In our tests on over 100 crystals, our DFT code's and VASP's mean charges of an element differed by 0.01 e in the median, and by about 0.3 e at most, in perchlorates, where our DFT code's match a calculation with all the electrons."}, "notes": ["A Bader charge is not an oxidation state: in a salt it's usually smaller, and in an alloy it also counts how the atoms share the space.", "Our own script averages the atoms' charges, and gives any maximum of the density on a bond between two like atoms of a non-metal or metalloid to those atoms.", "Electrons between the atoms, as in an electride, count as an atom's unless the density has a maximum there."], "values": {"mean_charges_e": {"Sc": 1.61, "As": -1.89, "Se": -1.45, "S": -1.72}, "mean_basin_volumes_Å3": {"Sc": 11.2, "As": 29.0, "Se": 29.2, "S": 25.2}}, "structure": {"cell": {"a": 6.562, "b": 11.371, "c": 6.65, "beta": 109.21}, "sites": [["Sc", "4i", 0.2666, 0, 0.7744], ["Sc", "8j", 0.246, 0.1703, 0.2254], ["As", "2a", 0, 0, 0], ["Se", "2d", 0, 0.5, 0.5], ["Se", "4h", 0, 0.1653, 0.5], ["S", "4g", 0, 0.3331, 0]], "relaxed_in": "r²SCAN", "starting_structure": "a calculated one from the Alexandria database"}, "ground_state": {"method": "r²SCAN", "program": "our DFT code", "energy_above_hull_meV_per_atom": 32, "magnetic_order": "none"}, "run_times": {"this_property": ["Our DFT code, r²SCAN single point with Bader charges (12 atoms, 448 k-points): 23 s on 16 vCPUs (AMD EPYC)."]}}